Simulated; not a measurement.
{"formula": "Cs3Tb2DyS6", "space_group": "C2/m", "property": "point defect", "of": {"defect": "Tb on Dy's site"}, "method": {"name": "HSE06 supercell at one k-point, with the atoms held where r²SCAN+rVV10 left them after a search in PBEsol, and corrected for its size, with the 4f electrons of Tb held in the core, as many as Tb³⁺ has", "program": "VASP 6.6.1, with our DFT code for the band gap and the permittivities, and pydefect 0.10.1 for the correction", "known_error": "This sort of defect wasn't checked systematically, but donors' levels deeper than 0.1 eV were 0.3 eV from measured ones on average, and anion vacancies' 0.5 eV; any level at which the 4f shell of Tb gains or loses an electron is missing, and so is any charge that needs one; it binds localised holes less deeply than our study in r²SCAN, by up to 2 eV in the widest gaps."}, "notes": ["Charges from +2 to −2 were calculated, in a supercell of 48 atoms whose images lie 11.7 Å apart. There, at one mean-value k-point, away from Γ, VASP relaxed 15 defect structures with PBEsol, and then, with r²SCAN+rVV10, the best at each charge that the defect held. A relaxation stops, often at its first step in the second functional, once it is predicted to gain under 4 meV more in the first or 8 meV in the second, and that gain is counted. One that runs out of steps may have up to 50 meV left. The size correction (after Kumagai and Oba) uses a static permittivity of 8.8 to 13.4 by axis.", "VASP then ran HSE06 on three of the defect's structures and on the perfect cell, with the atoms held. Those are the states that were stable in r²SCAN or might become so, and the hybrid hasn't tested any other charge. The valence-band top is the perfect cell's highest level, moved by r²SCAN's step from its k-point to the true top, and the gap of 3.0 eV is HSE06's by our DFT code. The 4f electrons of Tb and Dy are held in the core, so any band edge, level or trapping that they would bring is left out.", "An electron that might trap itself beside it wasn't sought. This Tb has no valence electron left to give once the defect's charge is 0, so at +2 the further holes are on the host's atoms. Only the nearest neighbours are listed, so longer bonds may be left out.", "The remaining notes are on the crystal's structure and ground state.", "Tb and Dy are calculated as trivalent, with their 4f electrons held in the core, so those moments and levels are left out. Their PAW files are pslibrary's, regenerated with an added f projector that was set by agreement with VASP.", "The gap in r²SCAN+rVV10 is usually too narrow, but the 4f levels that are left out, above all Pr's and Tb's, can really lie inside a wide gap, and make the real one narrower still."], "caution": "Some of these results are doubtful; see the notes after them.", "values": {"host_band_gap_eV": 2.99, "stable_charges": [2, 0], "transition_levels": [{"charges": "+2/0", "above_valence_band_eV": 0.02, "below_conduction_band_eV": 2.98}]}, "structure": {"cell": {"a": 7.043, "b": 12.2, "c": 8.36, "beta": 106.31}, "sites": [["Cs", "2a", 0, 0, 0], ["Cs", "4g", 0, 0.3331, 0], ["Tb", "4h", 0, 0.1666, 0.5], ["Dy", "2d", 0, 0.5, 0.5], ["S", "4i", 0.2291, 0, 0.6835], ["S", "8j", 0.2271, 0.334, 0.6833]], "relaxed_in": "r²SCAN+rVV10", "starting_structure": "a calculated one from the Alexandria database"}, "ground_state": {"method": "r²SCAN+rVV10", "program": "our DFT code", "energy_above_hull_meV_per_atom": 3, "magnetic_order_without_4f_moments": "none"}, "notes_on_the_results": {"notes": ["As the Fermi level rises through the gap, the defect's charge goes from +2 to 0. (+2/0) lies 0.02 eV above the valence-band top and 2.98 eV below the conduction-band bottom. It takes more than one electron at once (negative U), and there the charge +1 lies 0.22 eV higher. No negative state was found to be stable in the gap.", "Counting from the valence-band top, the study from r²SCAN+rVV10's energies, in the same gap, has (+1/0) at 0.03 eV. That study's energy at a charge of +1 isn't plain r²SCAN's, whose self-interaction tends to spread a carrier. The trapped hole's energy is taken from its orbital, as calculated in the same structure without that carrier.", "At a charge of 0, it has 6 S at 2.77 Å, where Dy had 6 S at 2.76 Å. At a charge of +2, it has 6 S at 2.60 to 2.78 Å, where Dy had 6 S at 2.76 Å, and lies 0.5 Å off the site, and 2 S atoms have moved 0.8 Å off their sites, and two S have formed a bond of 2.15 Å.", "That near the valence-band top, and at so high a charge, (+2/0) may not lie in the gap at all, given the error of the correction for the cell's size.", "HSE06 often makes so wide a gap too narrow, by a few tenths of an eV or, in the widest, by over 2 eV, so levels may lie further from one edge or both than is given, and one just inside the true gap may be missed."]}, "run_times": {"this_property": ["Our DFT code, r²SCAN single point, 2 runs (12 atoms): 14 s (30 k-points) and 31 s (108 k-points) on 4 vCPUs (Intel Xeon).", "Our DFT code, r²SCAN single point with band energies, 2 runs (12 atoms, 30 k-points): 10 s (bands at 51 k-points) and 17 s (bands at 77 k-points) on 16 vCPUs (Intel Xeon).", "Our DFT code, r²SCAN single point with band energies, 2 runs (12 atoms): 23 s (4×4×4 k-mesh, bands at 4 k-points) and 28 s (30 k-points, bands at 36 k-points) on 4 vCPUs (Intel Xeon).", "Our DFT code, HSE06 single point with band energies (12 atoms, 30 k-points, bands at 3 k-points): 3.1 min on 16 vCPUs (Intel Xeon).", "Our DFT code, r²SCAN DFPT Γ-point phonons, permittivity and Born charges with their ground state (12 atoms, 48 k-points, 4×4×4 k-mesh for the field's response in a reduced basis, 288-point k-mesh for the sum of the electric susceptibility): 9.8 min on 16 vCPUs (Intel Xeon).", "pydefect, finite-size charge corrections, 18 runs: 1 to 3 s each on 4 vCPUs (AMD EPYC), summing to 24 s.", "Its runs, timed or not, include those on the perfect crystal, and the semilocal search for the defect's structures."]}}